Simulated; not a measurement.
{"material": "amorphous Ti₀.₆Zn₀.₄O₁.₆ on GaN", "family": "amorphous insulators on GaN and silicon carbide", "design": {"channel": "GaN", "host": "Ti", "guest": "Zn", "share": 0.4, "nitrogen": 0}, "what": "one periodic stack of amorphous Ti₀.₆Zn₀.₄O₁.₆ and GaN(0001), with two interfaces", "formula": "Ga120Ti27Zn18H18N120O81", "method": "Quenched from the melt with the learned potential PET-MAD, and partly relaxed in r²SCAN with the channel's inner planes held. The barriers use this stack's line-up, HSE06 edges for the channel, and dielectric-dependent PBE0 edges for the vibrating glass. The channel is two mirrored halves, whose backs are capped with hydrogen and face each other across a gap.", "check_against_measurements": {"summary": "Barriers for holes were compared with 18 photoemission values from three groups, mostly of simple oxides on GaN. A change of insulator within one group's values was 0.63 eV off, against 1.03 eV for predicting no change, but among the metal oxides alone it was hardly better than predicting no change. Barriers for electrons failed the same check (1.6 eV off, no better than no change), and oxynitrides, the interface's own dipole and the other properties are unchecked.", "properties": {"barrier for holes": {"bar": "missed, with an error in a change of 0.63 eV, where 0.5 was allowed and predicting no change gives 1.03", "least_change_taken_as_resolved": "0.65 eV"}}, "failed": {"barrier for electrons": "an error in a change of 1.63 eV, against a bar of 0.50 and 1.60 for predicting no change"}}, "caveats": ["The hybrid's gaps of these glasses can miss those of real films by about 2 eV either way. Silica's is 9.9 eV against a measured 8.9 (Afanas'ev and Stesmans, 2000), and MgO's barriers on GaN are 2.3 eV for holes and 0.1 for electrons, against a measured 1.2 and 2.8 (Supardan and colleagues, 2019)."], "caution": "Some of these results are doubtful; see the notes after them.", "against_photoemission": "This very pair wasn't compared. In the check's TiO₂ on GaN, the insulator's conduction edge over the channel's valence edge is 0.53 eV above one group's measured value, and the barrier for holes is 0.34 eV above one group's measured value. This design may miss by another amount.", "quench_ps": 14.4, "barriers_ev": {"electrons": 1.101, "holes": 0.676}, "r2scan_gap_at_one_k_point_ev": 2.14, "largest_force_left_ev_angstrom": 0.085, "structure_from_learned_potential": {"lattice_angstrom": [[9.567, 5.524, 0.0], [-9.567, 5.524, 0.0], [0.0, 0.0, 46.043]], "sites_fractional": [["Ga", 0.0003, 0.5019, 0.6081], ["Ga", 0.1698, 0.8374, 0.6087], ["Ga", 0.9987, 0.9998, 0.6109], ["Ga", 0.1688, 0.339, 0.6102], ["Ga", 0.3339, 0.6696, 0.6107], ["Ga", 0.338, 0.1693, 0.6105], ["Ga", 0.5002, 0.5039, 0.6087], ["Ga", 0.6663, 0.8361, 0.6087], ["Ga", 0.5011, 0.0009, 0.6102], ["Ga", 0.666, 0.338, 0.6109], ["Ga", 0.831, 0.6704, 0.6091], ["Ga", 0.8346, 0.1669, 0.6089], ["N", 0.1681, 0.6699, 0.5956], ["N", 0.3361, 0.0035, 0.5953], ["N", 0.168, 0.1684, 0.5979], ["N", 0.3336, 0.5038, 0.5953], ["N", 0.4994, 0.8348, 0.5954], ["N", 0.4998, 0.3362, 0.5955], ["N", 0.6657, 0.6698, 0.5948], ["N", 0.8346, 0.0007, 0.595], ["N", 0.6676, 0.1704, 0.5969], ["N", 0.8325, 0.503, 0.5956], ["N", 0.0015, 0.8356, 0.596], ["N", 0.0005, 0.3341, 0.5952], ["Ga", 0.1674, 0.6672, 0.5531], ["Ga", 0.3341, 0.0007, 0.5531], ["Ga", 0.167, 0.1669, 0.5541], ["Ga", 0.3333, 0.5007, 0.5532], ["Ga", 0.4996, 0.8332, 0.5532], ["Ga", 0.5001, 0.3336, 0.5532], ["Ga", 0.6664, 0.667, 0.5528], ["Ga", 0.8336, 0.9999, 0.5529], ["Ga", 0.6666, 0.1673, 0.5537], ["Ga", 0.8328, 0.5002, 0.5532], ["Ga", 0.0001, 0.8337, 0.5533], ["Ga", 0.0003, 0.3333, 0.553], ["N", 0.0, 0.5, 0.5391], ["N", 0.1667, 0.8333, 0.5391], ["N", 0.0, 0.0, 0.5391], ["N", 0.1667, 0.3333, 0.5391], ["N", 0.3333, 0.6667, 0.5391], ["N", 0.3333, 0.1667, 0.5391], ["N", 0.5, 0.5, 0.5391], ["N", 0.6667, 0.8333, 0.5391], ["N", 0.5, 0.0, 0.5391], ["N", 0.6667, 0.3333, 0.5391], ["N", 0.8333, 0.6667, 0.5391], ["N", 0.8333, 0.1667, 0.5391], ["Ga", 0.0, 0.5, 0.4966], ["Ga", 0.1667, 0.8333, 0.4966], ["Ga", 0.0, 0.0, 0.4966], ["Ga", 0.1667, 0.3333, 0.4966], ["Ga", 0.3333, 0.6667, 0.4966], ["Ga", 0.3333, 0.1667, 0.4966], ["Ga", 0.5, 0.5, 0.4966], ["Ga", 0.6667, 0.8333, 0.4966], ["Ga", 0.5, 0.0, 0.4966], ["Ga", 0.6667, 0.3333, 0.4966], ["Ga", 0.8333, 0.6667, 0.4966], ["Ga", 0.8333, 0.1667, 0.4966], ["N", 0.1667, 0.6667, 0.4827], ["N", 0.3333, 1.0, 0.4827], ["N", 0.1667, 0.1667, 0.4827], ["N", 0.3333, 0.5, 0.4827], ["N", 0.5, 0.8333, 0.4827], ["N", 0.5, 0.3333, 0.4827], ["N", 0.6667, 0.6667, 0.4827], ["N", 0.8333, 1.0, 0.4827], ["N", 0.6667, 0.1667, 0.4827], ["N", 0.8333, 0.5, 0.4827], ["N", 0.0, 0.8333, 0.4827], ["N", 1.0, 0.3333, 0.4827], ["Ga", 0.1667, 0.6667, 0.4402], ["Ga", 0.3333, 1.0, 0.4402], ["Ga", 0.1667, 0.1667, 0.4402], ["Ga", 0.3333, 0.5, 0.4402], ["Ga", 0.5, 0.8333, 0.4402], ["Ga", 0.5, 0.3333, 0.4402], ["Ga", 0.6667, 0.6667, 0.4402], ["Ga", 0.8333, 1.0, 0.4402], ["Ga", 0.6667, 0.1667, 0.4402], ["Ga", 0.8333, 0.5, 0.4402], ["Ga", 0.0, 0.8333, 0.4402], ["Ga", 1.0, 0.3333, 0.4402], ["N", 0.0, 0.5, 0.4263], ["N", 0.1667, 0.8333, 0.4263], ["N", 0.0, 0.0, 0.4263], ["N", 0.1667, 0.3333, 0.4263], ["N", 0.3333, 0.6667, 0.4263], ["N", 0.3333, 0.1667, 0.4263], ["N", 0.5, 0.5, 0.4263], ["N", 0.6667, 0.8333, 0.4263], ["N", 0.5, 0.0, 0.4263], ["N", 0.6667, 0.3333, 0.4263], ["N", 0.8333, 0.6667, 0.4263], ["N", 0.8333, 0.1667, 0.4263], ["Ga", 0.0, 0.5, 0.3837], ["Ga", 0.1667, 0.8333, 0.3837], ["Ga", 0.0, 0.0, 0.3837], ["Ga", 0.1667, 0.3333, 0.3837], ["Ga", 0.3333, 0.6667, 0.3837], ["Ga", 0.3333, 0.1667, 0.3837], ["Ga", 0.5, 0.5, 0.3837], ["Ga", 0.6667, 0.8333, 0.3837], ["Ga", 0.5, 0.0, 0.3837], ["Ga", 0.6667, 0.3333, 0.3837], ["Ga", 0.8333, 0.6667, 0.3837], ["Ga", 0.8333, 0.1667, 0.3837], ["N", 0.1667, 0.6667, 0.3698], ["N", 0.3333, 1.0, 0.3698], ["N", 0.1667, 0.1667, 0.3698], ["N", 0.3333, 0.5, 0.3698], ["N", 0.5, 0.8333, 0.3698], ["N", 0.5, 0.3333, 0.3698], ["N", 0.6667, 0.6667, 0.3698], ["N", 0.8333, 1.0, 0.3698], ["N", 0.6667, 0.1667, 0.3698], ["N", 0.8333, 0.5, 0.3698], ["N", 0.0, 0.8333, 0.3698], ["N", 1.0, 0.3333, 0.3698], ["H", 0.3333, 1.0, 0.3477], ["H", 0.1667, 0.1667, 0.3477], ["H", 0.3333, 0.5, 0.3477], ["H", 0.5, 0.8333, 0.3477], ["H", 0.6667, 0.6667, 0.3477], ["H", 0.6667, 0.1667, 0.3477], ["H", 0.8333, 0.5, 0.3477], ["H", 0.0, 0.8333, 0.3477], ["H", 1.0, 0.3333, 0.3477], ["Ga", 0.0003, 0.4931, 0.0008], ["Ga", 0.1667, 0.8253, 0.9999], ["Ga", 0.9971, 0.994, 0.0021], ["Ga", 0.1643, 0.329, 0.0001], ["Ga", 0.3348, 0.6655, 0.0009], ["Ga", 0.3282, 0.1593, 0.9997], ["Ga", 0.4985, 0.497, 0.9969], ["Ga", 0.6653, 0.8324, 0.0005], ["Ga", 0.4984, 0.9982, 0.0011], ["Ga", 0.6684, 0.3299, 0.9991], ["Ga", 0.8349, 0.6617, 0.0003], ["Ga", 0.8319, 0.1629, 0.0034], ["N", 0.1658, 0.6605, 0.014], ["N", 0.3309, 0.9945, 0.0142], ["N", 0.1642, 0.1636, 0.0143], ["N", 0.3337, 0.4969, 0.0129], ["N", 0.4999, 0.8322, 0.0148], ["N", 0.4987, 0.3294, 0.0116], ["N", 0.6662, 0.6634, 0.0122], ["N", 0.8317, 0.995, 0.015], ["N", 0.6641, 0.164, 0.0144], ["N", 0.8336, 0.4949, 0.0141], ["N", 0.0002, 0.8268, 0.0144], ["N", 0.0004, 0.33, 0.0153], ["Ga", 0.1666, 0.6661, 0.0565], ["Ga", 0.3328, 0.9992, 0.0564], ["Ga", 0.1667, 0.1667, 0.0565], ["Ga", 0.3338, 0.4995, 0.0559], ["Ga", 0.5002, 0.8335, 0.0568], ["Ga", 0.5, 0.3331, 0.0553], ["Ga", 0.6664, 0.6658, 0.0556], ["Ga", 0.8331, 0.9989, 0.0571], ["Ga", 0.6659, 0.1667, 0.0568], ["Ga", 0.8334, 0.4991, 0.0564], ["Ga", 0.0002, 0.832, 0.0566], ["Ga", 0.0009, 0.3336, 0.0571], ["N", 0.0, 0.5, 0.0703], ["N", 0.1667, 0.8333, 0.0703], ["N", 0.0, 0.0, 0.0703], ["N", 0.1667, 0.3333, 0.0703], ["N", 0.3333, 0.6667, 0.0703], ["N", 0.3333, 0.1667, 0.0703], ["N", 0.5, 0.5, 0.0703], ["N", 0.6667, 0.8333, 0.0703], ["N", 0.5, 0.0, 0.0703], ["N", 0.6667, 0.3333, 0.0703], ["N", 0.8333, 0.6667, 0.0703], ["N", 0.8333, 0.1667, 0.0703], ["Ga", 0.0, 0.5, 0.1128], ["Ga", 0.1667, 0.8333, 0.1128], ["Ga", 0.0, 0.0, 0.1128], ["Ga", 0.1667, 0.3333, 0.1128], ["Ga", 0.3333, 0.6667, 0.1128], ["Ga", 0.3333, 0.1667, 0.1128], ["Ga", 0.5, 0.5, 0.1128], ["Ga", 0.6667, 0.8333, 0.1128], ["Ga", 0.5, 0.0, 0.1128], ["Ga", 0.6667, 0.3333, 0.1128], ["Ga", 0.8333, 0.6667, 0.1128], ["Ga", 0.8333, 0.1667, 0.1128], ["N", 0.1667, 0.6667, 0.1267], ["N", 0.3333, 1.0, 0.1267], ["N", 0.1667, 0.1667, 0.1267], ["N", 0.3333, 0.5, 0.1267], ["N", 0.5, 0.8333, 0.1267], ["N", 0.5, 0.3333, 0.1267], ["N", 0.6667, 0.6667, 0.1267], ["N", 0.8333, 1.0, 0.1267], ["N", 0.6667, 0.1667, 0.1267], ["N", 0.8333, 0.5, 0.1267], ["N", 0.0, 0.8333, 0.1267], ["N", 1.0, 0.3333, 0.1267], ["Ga", 0.1667, 0.6667, 0.1692], ["Ga", 0.3333, 1.0, 0.1692], ["Ga", 0.1667, 0.1667, 0.1692], ["Ga", 0.3333, 0.5, 0.1692], ["Ga", 0.5, 0.8333, 0.1692], ["Ga", 0.5, 0.3333, 0.1692], ["Ga", 0.6667, 0.6667, 0.1692], ["Ga", 0.8333, 1.0, 0.1692], ["Ga", 0.6667, 0.1667, 0.1692], ["Ga", 0.8333, 0.5, 0.1692], ["Ga", 0.0, 0.8333, 0.1692], ["Ga", 1.0, 0.3333, 0.1692], ["N", 0.0, 0.5, 0.1831], ["N", 0.1667, 0.8333, 0.1831], ["N", 0.0, 0.0, 0.1831], ["N", 0.1667, 0.3333, 0.1831], ["N", 0.3333, 0.6667, 0.1831], ["N", 0.3333, 0.1667, 0.1831], ["N", 0.5, 0.5, 0.1831], ["N", 0.6667, 0.8333, 0.1831], ["N", 0.5, 0.0, 0.1831], ["N", 0.6667, 0.3333, 0.1831], ["N", 0.8333, 0.6667, 0.1831], ["N", 0.8333, 0.1667, 0.1831], ["Ga", 0.0, 0.5, 0.2256], ["Ga", 0.1667, 0.8333, 0.2256], ["Ga", 0.0, 0.0, 0.2256], ["Ga", 0.1667, 0.3333, 0.2256], ["Ga", 0.3333, 0.6667, 0.2256], ["Ga", 0.3333, 0.1667, 0.2256], ["Ga", 0.5, 0.5, 0.2256], ["Ga", 0.6667, 0.8333, 0.2256], ["Ga", 0.5, 0.0, 0.2256], ["Ga", 0.6667, 0.3333, 0.2256], ["Ga", 0.8333, 0.6667, 0.2256], ["Ga", 0.8333, 0.1667, 0.2256], ["N", 0.1667, 0.6667, 0.2395], ["N", 0.3333, 1.0, 0.2395], ["N", 0.1667, 0.1667, 0.2395], ["N", 0.3333, 0.5, 0.2395], ["N", 0.5, 0.8333, 0.2395], ["N", 0.5, 0.3333, 0.2395], ["N", 0.6667, 0.6667, 0.2395], ["N", 0.8333, 1.0, 0.2395], ["N", 0.6667, 0.1667, 0.2395], ["N", 0.8333, 0.5, 0.2395], ["N", 0.0, 0.8333, 0.2395], ["N", 1.0, 0.3333, 0.2395], ["H", 0.3333, 1.0, 0.2617], ["H", 0.1667, 0.1667, 0.2617], ["H", 0.3333, 0.5, 0.2617], ["H", 0.5, 0.8333, 0.2617], ["H", 0.6667, 0.6667, 0.2617], ["H", 0.6667, 0.1667, 0.2617], ["H", 0.8333, 0.5, 0.2617], ["H", 0.0, 0.8333, 0.2617], ["H", 1.0, 0.3333, 0.2617], ["O", 0.9993, 0.6015, 0.9101], ["O", 0.9305, 0.7276, 0.7907], ["Ti", 0.4331, 0.2568, 0.8785], ["O", 0.185, 0.8552, 0.6495], ["Ti", 0.4957, 0.5702, 0.8335], ["O", 0.7003, 0.3337, 0.9587], ["O", 0.6624, 0.3677, 0.6505], ["Ti", 0.8963, 0.3778, 0.8193], ["O", 0.9587, 0.1236, 0.917], ["O", 0.0074, 0.3066, 0.7512], ["Zn", 0.0782, 0.6899, 0.7833], ["O", 0.7008, 0.711, 0.8311], ["O", 0.4881, 0.1593, 0.9024], ["Ti", 0.6233, 0.3903, 0.8283], ["Zn", 0.1738, 0.4828, 0.7418], ["Ti", 0.8212, 0.7926, 0.797], ["O", 0.3369, 0.3471, 0.6917], ["O", 0.1959, 0.2735, 0.8027], ["O", 0.5115, 0.2155, 0.8433], ["Ti", 0.8734, 0.5772, 0.8803], ["O", 0.9673, 0.1372, 0.7], ["Ti", 0.8517, 0.4946, 0.9395], ["O", 0.5177, 0.4523, 0.8074], ["O", 0.5704, 0.9789, 0.8026], ["O", 0.8313, 0.0468, 0.7532], ["O", 0.3642, 0.8729, 0.6961], ["O", 0.401, 0.7993, 0.9078], ["Ti", 0.002, 0.1508, 0.7787], ["O", 0.1911, 0.0096, 0.6953], ["O", 0.0463, 0.2019, 0.8654], ["O", 0.658, 0.035, 0.9106], ["O", 0.9823, 0.9551, 0.9625], ["O", 0.8998, 0.3546, 0.7023], ["O", 0.1762, 0.374, 0.6498], ["Ti", 0.8671, 0.2095, 0.7261], ["O", 0.2833, 0.7036, 0.8535], ["O", 0.8087, 0.8268, 0.6958], ["O", 0.5048, 0.6817, 0.6901], ["O", 0.3072, 0.4673, 0.8505], ["O", 0.9766, 0.4958, 0.7932], ["Zn", 0.944, 0.5449, 0.7254], ["O", 0.341, 0.481, 0.7579], ["Ti", 0.8447, 0.0108, 0.6719], ["Ti", 0.318, 0.9964, 0.6733], ["O", 0.5139, 0.2318, 0.7025], ["O", 0.2122, 0.5236, 0.6996], ["O", 0.4911, 0.5003, 0.9566], ["Ti", 0.9767, 0.2768, 0.9399], ["O", 0.7584, 0.4539, 0.7406], ["Zn", 0.3141, 0.7757, 0.7331], ["O", 0.2822, 0.1145, 0.9613], ["Ti", 0.1403, 0.9627, 0.9455], ["O", 0.4598, 0.2764, 0.7615], ["Ti", 0.6593, 0.6677, 0.6746], ["Ti", 0.5179, 0.8609, 0.676], ["O", 0.7548, 0.1751, 0.8543], ["Ti", 0.4997, 0.8496, 0.9424], ["Zn", 0.658, 0.5965, 0.9344], ["Zn", 0.8397, 0.5187, 0.6667], ["O", 0.1315, 0.6389, 0.745], ["O", 0.3492, 0.7008, 0.9611], ["Ti", 0.6089, 0.2923, 0.7392], ["O", 0.6779, 0.9797, 0.6958], ["Ti", 0.1454, 0.1448, 0.8896], ["O", 0.9964, 0.6654, 0.691], ["Zn", 0.7521, 0.8661, 0.7324], ["O", 0.6981, 0.749, 0.7665], ["Ti", 0.391, 0.8124, 0.8206], ["Zn", 0.317, 0.4268, 0.9346], ["Zn", 0.1708, 0.1706, 0.7078], ["Zn", 0.6223, 0.9977, 0.7622], ["Ti", 0.3345, 0.6184, 0.8784], ["O", 0.8731, 0.3023, 0.9113], ["O", 0.8102, 0.4736, 0.8453], ["O", 0.7967, 0.9595, 0.8713], ["Zn", 0.9966, 0.3403, 0.6676], ["O", 0.9961, 0.5011, 0.6479], ["O", 0.6862, 0.175, 0.7429], ["O", 0.3069, 0.2886, 0.9056], ["O", 0.4895, 0.8175, 0.7477], ["Zn", 0.1711, 0.6364, 0.9346], ["O", 0.1631, 0.1847, 0.751], ["Ti", 0.119, 0.3274, 0.8361], ["O", 0.943, 0.9851, 0.7966], ["O", 0.8434, 0.1683, 0.9639], ["Zn", 0.4936, 0.6666, 0.7675], ["O", 0.4588, 0.9646, 0.8489], ["O", 0.1505, 0.3308, 0.9599], ["O", 0.7246, 0.7641, 0.9132], ["O", 0.693, 0.2857, 0.8064], ["O", 0.3324, 0.674, 0.6511], ["O", 0.8784, 0.7336, 0.8728], ["O", 0.2651, 0.8033, 0.7978], ["O", 0.2343, 0.5204, 0.9112], ["Zn", 0.6203, 0.1732, 0.9335], ["O", 0.6374, 0.5174, 0.6937], ["Ti", 0.3255, 0.5, 0.6752], ["O", 0.9737, 0.9777, 0.6511], ["Ti", 0.5054, 0.344, 0.6753], ["O", 0.7351, 0.4914, 0.9085], ["O", 0.0014, 0.4781, 0.9596], ["O", 0.4963, 0.5111, 0.6491], ["O", 0.6546, 0.8507, 0.9603], ["O", 0.1085, 0.9808, 0.9082], ["Ti", 0.8166, 0.1282, 0.8878], ["Ti", 0.6062, 0.1147, 0.8295], ["Ti", 0.7321, 0.7796, 0.8728], ["O", 0.4903, 0.9797, 0.6501], ["O", 0.8572, 0.1561, 0.6486], ["O", 0.5022, 0.9998, 0.9601], ["O", 0.0444, 0.4324, 0.8461], ["O", 0.8119, 0.6762, 0.649], ["O", 0.3752, 0.1677, 0.6505], ["O", 0.5483, 0.4385, 0.8623], ["Ti", 0.3202, 0.3156, 0.7712], ["O", 0.4474, 0.6755, 0.8101], ["O", 0.1548, 0.8118, 0.959], ["Zn", 0.8327, 0.9341, 0.9359], ["O", 0.954, 0.2401, 0.8083], ["Zn", 0.1574, 0.6596, 0.6708], ["Zn", 0.9942, 0.8339, 0.6768], ["Zn", 0.463, 0.9782, 0.8891], ["O", 0.5249, 0.6776, 0.871], ["O", 0.6663, 0.8463, 0.6493], ["O", 0.8276, 0.6229, 0.9602], ["O", 0.261, 0.1377, 0.863]]}, "structure_after_r2scan": {"lattice_angstrom": [[9.567, 5.524, 0.0], [-9.567, 5.524, 0.0], [0.0, 0.0, 46.043]], "sites_fractional": [["Ga", 0.0001, 0.5026, 0.6079], ["Ga", 0.1695, 0.8375, 0.6085], ["Ga", 0.9982, 1.0, 0.6107], ["Ga", 0.1686, 0.3397, 0.6099], ["Ga", 0.3339, 0.6703, 0.6103], ["Ga", 0.3381, 0.1696, 0.6105], ["Ga", 0.4995, 0.5043, 0.6085], ["Ga", 0.6662, 0.8369, 0.6084], ["Ga", 0.5006, 0.0013, 0.6099], ["Ga", 0.6658, 0.3389, 0.6108], ["Ga", 0.8304, 0.6707, 0.6091], ["Ga", 0.8347, 0.1678, 0.6085], ["N", 0.1681, 0.6704, 0.5954], ["N", 0.3358, 0.0039, 0.5953], ["N", 0.1681, 0.1688, 0.5978], ["N", 0.3334, 0.5043, 0.5951], ["N", 0.4995, 0.8356, 0.5951], ["N", 0.4996, 0.3367, 0.5955], ["N", 0.6654, 0.6703, 0.5947], ["N", 0.8346, 0.0014, 0.5948], ["N", 0.6673, 0.1712, 0.5968], ["N", 0.8322, 0.5037, 0.5955], ["N", 0.001, 0.8358, 0.5959], ["N", 0.0007, 0.3351, 0.595], ["Ga", 0.1674, 0.6673, 0.5531], ["Ga", 0.3341, 0.0008, 0.5531], ["Ga", 0.167, 0.1669, 0.5541], ["Ga", 0.3334, 0.5009, 0.5531], ["Ga", 0.4996, 0.8334, 0.5531], ["Ga", 0.5, 0.3336, 0.5533], ["Ga", 0.6664, 0.6671, 0.5528], ["Ga", 0.8337, 0.9999, 0.5529], ["Ga", 0.6665, 0.1675, 0.5537], ["Ga", 0.8327, 0.5003, 0.5532], ["Ga", 0.0, 0.8337, 0.5533], ["Ga", 0.0004, 0.3335, 0.5529], ["N", 0.0, 0.5, 0.5391], ["N", 0.1667, 0.8333, 0.5391], ["N", 0.0, 0.0, 0.5391], ["N", 0.1667, 0.3333, 0.5391], ["N", 0.3333, 0.6667, 0.5391], ["N", 0.3333, 0.1667, 0.5391], ["N", 0.5, 0.5, 0.5391], ["N", 0.6667, 0.8333, 0.5391], ["N", 0.5, 0.0, 0.5391], ["N", 0.6667, 0.3333, 0.5391], ["N", 0.8333, 0.6667, 0.5391], ["N", 0.8333, 0.1667, 0.5391], ["Ga", 0.0, 0.5, 0.4966], ["Ga", 0.1667, 0.8333, 0.4966], ["Ga", 0.0, 0.0, 0.4966], ["Ga", 0.1667, 0.3333, 0.4966], ["Ga", 0.3333, 0.6667, 0.4966], ["Ga", 0.3333, 0.1667, 0.4966], ["Ga", 0.5, 0.5, 0.4966], ["Ga", 0.6667, 0.8333, 0.4966], ["Ga", 0.5, 0.0, 0.4966], ["Ga", 0.6667, 0.3333, 0.4966], ["Ga", 0.8333, 0.6667, 0.4966], ["Ga", 0.8333, 0.1667, 0.4966], ["N", 0.1667, 0.6667, 0.4827], ["N", 0.3333, 1.0, 0.4827], ["N", 0.1667, 0.1667, 0.4827], ["N", 0.3333, 0.5, 0.4827], ["N", 0.5, 0.8333, 0.4827], ["N", 0.5, 0.3333, 0.4827], ["N", 0.6667, 0.6667, 0.4827], ["N", 0.8333, 1.0, 0.4827], ["N", 0.6667, 0.1667, 0.4827], ["N", 0.8333, 0.5, 0.4827], ["N", 0.0, 0.8333, 0.4827], ["N", 1.0, 0.3333, 0.4827], ["Ga", 0.1667, 0.6667, 0.4402], ["Ga", 0.3333, 1.0, 0.4402], ["Ga", 0.1667, 0.1667, 0.4402], ["Ga", 0.3333, 0.5, 0.4402], ["Ga", 0.5, 0.8333, 0.4402], ["Ga", 0.5, 0.3333, 0.4402], ["Ga", 0.6667, 0.6667, 0.4402], ["Ga", 0.8333, 1.0, 0.4402], ["Ga", 0.6667, 0.1667, 0.4402], ["Ga", 0.8333, 0.5, 0.4402], ["Ga", 0.0, 0.8333, 0.4402], ["Ga", 1.0, 0.3333, 0.4402], ["N", 0.0, 0.5, 0.4263], ["N", 0.1667, 0.8333, 0.4263], ["N", 0.0, 0.0, 0.4263], ["N", 0.1667, 0.3333, 0.4263], ["N", 0.3333, 0.6667, 0.4263], ["N", 0.3333, 0.1667, 0.4263], ["N", 0.5, 0.5, 0.4263], ["N", 0.6667, 0.8333, 0.4263], ["N", 0.5, 0.0, 0.4263], ["N", 0.6667, 0.3333, 0.4263], ["N", 0.8333, 0.6667, 0.4263], ["N", 0.8333, 0.1667, 0.4263], ["Ga", 0.0, 0.5, 0.3837], ["Ga", 0.1667, 0.8333, 0.3837], ["Ga", 0.0, 0.0, 0.3837], ["Ga", 0.1667, 0.3333, 0.3837], ["Ga", 0.3333, 0.6667, 0.3837], ["Ga", 0.3333, 0.1667, 0.3837], ["Ga", 0.5, 0.5, 0.3837], ["Ga", 0.6667, 0.8333, 0.3837], ["Ga", 0.5, 0.0, 0.3837], ["Ga", 0.6667, 0.3333, 0.3837], ["Ga", 0.8333, 0.6667, 0.3837], ["Ga", 0.8333, 0.1667, 0.3837], ["N", 0.1667, 0.6667, 0.3698], ["N", 0.3333, 1.0, 0.3698], ["N", 0.1667, 0.1667, 0.3698], ["N", 0.3333, 0.5, 0.3698], ["N", 0.5, 0.8333, 0.3698], ["N", 0.5, 0.3333, 0.3698], ["N", 0.6667, 0.6667, 0.3698], ["N", 0.8333, 1.0, 0.3698], ["N", 0.6667, 0.1667, 0.3698], ["N", 0.8333, 0.5, 0.3698], ["N", 0.0, 0.8333, 0.3698], ["N", 1.0, 0.3333, 0.3698], ["H", 0.3333, 1.0, 0.3477], ["H", 0.1667, 0.1667, 0.3477], ["H", 0.3333, 0.5, 0.3477], ["H", 0.5, 0.8333, 0.3477], ["H", 0.6667, 0.6667, 0.3477], ["H", 0.6667, 0.1667, 0.3477], ["H", 0.8333, 0.5, 0.3477], ["H", 0.0, 0.8333, 0.3477], ["H", 1.0, 0.3333, 0.3477], ["Ga", 0.0009, 0.4945, 0.0005], ["Ga", 0.1672, 0.8272, 0.9994], ["Ga", 0.9984, 0.9953, 0.0016], ["Ga", 0.1653, 0.3305, 0.9998], ["Ga", 0.3347, 0.6663, 0.0009], ["Ga", 0.3292, 0.1608, 0.9993], ["Ga", 0.4996, 0.4985, 0.9968], ["Ga", 0.6664, 0.8338, 0.0003], ["Ga", 0.4993, 0.9998, 0.0006], ["Ga", 0.6698, 0.3313, 0.9986], ["Ga", 0.8355, 0.6633, 0.0004], ["Ga", 0.833, 0.1644, 0.0023], ["N", 0.1661, 0.6623, 0.0139], ["N", 0.3318, 0.9959, 0.014], ["N", 0.1652, 0.1648, 0.0141], ["N", 0.3346, 0.4982, 0.0129], ["N", 0.5006, 0.8335, 0.0146], ["N", 0.5001, 0.3308, 0.0114], ["N", 0.6669, 0.6647, 0.0124], ["N", 0.8329, 0.9969, 0.0147], ["N", 0.6656, 0.1654, 0.0141], ["N", 0.8343, 0.4961, 0.0141], ["N", 0.0011, 0.8284, 0.0144], ["N", 0.001, 0.3309, 0.015], ["Ga", 0.1665, 0.6664, 0.0564], ["Ga", 0.3329, 0.9994, 0.0562], ["Ga", 0.1667, 0.1669, 0.0563], ["Ga", 0.3338, 0.4996, 0.0558], ["Ga", 0.5002, 0.8337, 0.0566], ["Ga", 0.5001, 0.3332, 0.0551], ["Ga", 0.6664, 0.6661, 0.0556], ["Ga", 0.8332, 0.9993, 0.0568], ["Ga", 0.6661, 0.1668, 0.0565], ["Ga", 0.8334, 0.4992, 0.0563], ["Ga", 0.0003, 0.8323, 0.0565], ["Ga", 0.0008, 0.3336, 0.0568], ["N", 0.0, 0.5, 0.0703], ["N", 0.1667, 0.8333, 0.0703], ["N", 0.0, 0.0, 0.0703], ["N", 0.1667, 0.3333, 0.0703], ["N", 0.3333, 0.6667, 0.0703], ["N", 0.3333, 0.1667, 0.0703], ["N", 0.5, 0.5, 0.0703], ["N", 0.6667, 0.8333, 0.0703], ["N", 0.5, 0.0, 0.0703], ["N", 0.6667, 0.3333, 0.0703], ["N", 0.8333, 0.6667, 0.0703], ["N", 0.8333, 0.1667, 0.0703], ["Ga", 0.0, 0.5, 0.1128], ["Ga", 0.1667, 0.8333, 0.1128], ["Ga", 0.0, 0.0, 0.1128], ["Ga", 0.1667, 0.3333, 0.1128], ["Ga", 0.3333, 0.6667, 0.1128], ["Ga", 0.3333, 0.1667, 0.1128], ["Ga", 0.5, 0.5, 0.1128], ["Ga", 0.6667, 0.8333, 0.1128], ["Ga", 0.5, 0.0, 0.1128], ["Ga", 0.6667, 0.3333, 0.1128], ["Ga", 0.8333, 0.6667, 0.1128], ["Ga", 0.8333, 0.1667, 0.1128], ["N", 0.1667, 0.6667, 0.1267], ["N", 0.3333, 1.0, 0.1267], ["N", 0.1667, 0.1667, 0.1267], ["N", 0.3333, 0.5, 0.1267], ["N", 0.5, 0.8333, 0.1267], ["N", 0.5, 0.3333, 0.1267], ["N", 0.6667, 0.6667, 0.1267], ["N", 0.8333, 1.0, 0.1267], ["N", 0.6667, 0.1667, 0.1267], ["N", 0.8333, 0.5, 0.1267], ["N", 0.0, 0.8333, 0.1267], ["N", 1.0, 0.3333, 0.1267], ["Ga", 0.1667, 0.6667, 0.1692], ["Ga", 0.3333, 1.0, 0.1692], ["Ga", 0.1667, 0.1667, 0.1692], ["Ga", 0.3333, 0.5, 0.1692], ["Ga", 0.5, 0.8333, 0.1692], ["Ga", 0.5, 0.3333, 0.1692], ["Ga", 0.6667, 0.6667, 0.1692], ["Ga", 0.8333, 1.0, 0.1692], ["Ga", 0.6667, 0.1667, 0.1692], ["Ga", 0.8333, 0.5, 0.1692], ["Ga", 0.0, 0.8333, 0.1692], ["Ga", 1.0, 0.3333, 0.1692], ["N", 0.0, 0.5, 0.1831], ["N", 0.1667, 0.8333, 0.1831], ["N", 0.0, 0.0, 0.1831], ["N", 0.1667, 0.3333, 0.1831], ["N", 0.3333, 0.6667, 0.1831], ["N", 0.3333, 0.1667, 0.1831], ["N", 0.5, 0.5, 0.1831], ["N", 0.6667, 0.8333, 0.1831], ["N", 0.5, 0.0, 0.1831], ["N", 0.6667, 0.3333, 0.1831], ["N", 0.8333, 0.6667, 0.1831], ["N", 0.8333, 0.1667, 0.1831], ["Ga", 0.0, 0.5, 0.2256], ["Ga", 0.1667, 0.8333, 0.2256], ["Ga", 0.0, 0.0, 0.2256], ["Ga", 0.1667, 0.3333, 0.2256], ["Ga", 0.3333, 0.6667, 0.2256], ["Ga", 0.3333, 0.1667, 0.2256], ["Ga", 0.5, 0.5, 0.2256], ["Ga", 0.6667, 0.8333, 0.2256], ["Ga", 0.5, 0.0, 0.2256], ["Ga", 0.6667, 0.3333, 0.2256], ["Ga", 0.8333, 0.6667, 0.2256], ["Ga", 0.8333, 0.1667, 0.2256], ["N", 0.1667, 0.6667, 0.2395], ["N", 0.3333, 1.0, 0.2395], ["N", 0.1667, 0.1667, 0.2395], ["N", 0.3333, 0.5, 0.2395], ["N", 0.5, 0.8333, 0.2395], ["N", 0.5, 0.3333, 0.2395], ["N", 0.6667, 0.6667, 0.2395], ["N", 0.8333, 1.0, 0.2395], ["N", 0.6667, 0.1667, 0.2395], ["N", 0.8333, 0.5, 0.2395], ["N", 0.0, 0.8333, 0.2395], ["N", 1.0, 0.3333, 0.2395], ["H", 0.3333, 1.0, 0.2617], ["H", 0.1667, 0.1667, 0.2617], ["H", 0.3333, 0.5, 0.2617], ["H", 0.5, 0.8333, 0.2617], ["H", 0.6667, 0.6667, 0.2617], ["H", 0.6667, 0.1667, 0.2617], ["H", 0.8333, 0.5, 0.2617], ["H", 0.0, 0.8333, 0.2617], ["H", 1.0, 0.3333, 0.2617], ["O", 0.0024, 0.6061, 0.9107], ["O", 0.9422, 0.7388, 0.7904], ["Ti", 0.4339, 0.2581, 0.8776], ["O", 0.1846, 0.8551, 0.6491], ["Ti", 0.5036, 0.5773, 0.8331], ["O", 0.703, 0.3371, 0.9583], ["O", 0.6615, 0.3697, 0.6503], ["Ti", 0.9004, 0.3833, 0.8181], ["O", 0.965, 0.1251, 0.9169], ["O", 0.0114, 0.3099, 0.7504], ["Zn", 0.0851, 0.6942, 0.7833], ["O", 0.7085, 0.7186, 0.8312], ["O", 0.4868, 0.1607, 0.902], ["Ti", 0.627, 0.3936, 0.8286], ["Zn", 0.1774, 0.4862, 0.741], ["Ti", 0.83, 0.7996, 0.7974], ["O", 0.3368, 0.3487, 0.6912], ["O", 0.1996, 0.281, 0.8016], ["O", 0.5124, 0.2164, 0.8425], ["Ti", 0.8777, 0.5796, 0.8802], ["O", 0.9679, 0.1396, 0.6993], ["Ti", 0.855, 0.5017, 0.9398], ["O", 0.527, 0.4603, 0.8074], ["O", 0.574, 0.9836, 0.8016], ["O", 0.836, 0.0502, 0.7523], ["O", 0.3637, 0.8736, 0.6957], ["O", 0.4195, 0.8053, 0.9074], ["Ti", 0.0077, 0.1574, 0.778], ["O", 0.1877, 0.0097, 0.6943], ["O", 0.0484, 0.2146, 0.8657], ["O", 0.671, 0.0555, 0.9088], ["O", 0.9863, 0.96, 0.9621], ["O", 0.9, 0.3562, 0.7018], ["O", 0.1769, 0.3767, 0.6493], ["Ti", 0.8696, 0.2124, 0.7256], ["O", 0.2918, 0.7098, 0.8537], ["O", 0.8092, 0.8294, 0.6955], ["O", 0.5037, 0.6831, 0.6894], ["O", 0.3138, 0.4735, 0.85], ["O", 0.9704, 0.4978, 0.7908], ["Zn", 0.9474, 0.5485, 0.7253], ["O", 0.3456, 0.4851, 0.7567], ["Ti", 0.8425, 0.0129, 0.6714], ["Ti", 0.3162, 0.9955, 0.6727], ["O", 0.5171, 0.2374, 0.7029], ["O", 0.2113, 0.5265, 0.6988], ["O", 0.4939, 0.5044, 0.9565], ["Ti", 0.9809, 0.2768, 0.9392], ["O", 0.7592, 0.4574, 0.7392], ["Zn", 0.3182, 0.7792, 0.7331], ["O", 0.2866, 0.1211, 0.9608], ["Ti", 0.1444, 0.9686, 0.945], ["O", 0.4623, 0.28, 0.7616], ["Ti", 0.6599, 0.6707, 0.6743], ["Ti", 0.5169, 0.8625, 0.6757], ["O", 0.7645, 0.1841, 0.8525], ["Ti", 0.4983, 0.8473, 0.9432], ["Zn", 0.6613, 0.6027, 0.9344], ["Zn", 0.839, 0.5195, 0.6668], ["O", 0.135, 0.6423, 0.7447], ["O", 0.3471, 0.6997, 0.9611], ["Ti", 0.6117, 0.2947, 0.7393], ["O", 0.6785, 0.984, 0.6946], ["Ti", 0.1483, 0.1508, 0.8887], ["O", 0.9952, 0.6671, 0.6907], ["Zn", 0.7685, 0.8694, 0.7332], ["O", 0.7056, 0.7528, 0.7669], ["Ti", 0.3987, 0.8172, 0.8204], ["Zn", 0.3203, 0.4286, 0.9343], ["Zn", 0.1702, 0.1722, 0.7067], ["Zn", 0.6265, 0.9987, 0.761], ["Ti", 0.3422, 0.6222, 0.878], ["O", 0.8971, 0.3141, 0.9089], ["O", 0.8141, 0.4764, 0.8452], ["O", 0.8067, 0.9668, 0.871], ["Zn", 0.998, 0.3422, 0.6674], ["O", 0.9958, 0.5024, 0.6477], ["O", 0.6895, 0.1778, 0.7425], ["O", 0.3094, 0.2927, 0.9048], ["O", 0.4939, 0.8188, 0.7469], ["Zn", 0.1708, 0.6336, 0.9344], ["O", 0.1658, 0.1871, 0.7501], ["Ti", 0.1242, 0.3357, 0.8352], ["O", 0.9482, 0.9922, 0.7961], ["O", 0.8419, 0.1706, 0.9628], ["Zn", 0.5007, 0.6695, 0.7669], ["O", 0.4689, 0.9686, 0.8488], ["O", 0.1538, 0.335, 0.9597], ["O", 0.7299, 0.7689, 0.9131], ["O", 0.6964, 0.2906, 0.8058], ["O", 0.3333, 0.6761, 0.6506], ["O", 0.8828, 0.7355, 0.8728], ["O", 0.2726, 0.8056, 0.7973], ["O", 0.2418, 0.5271, 0.911], ["Zn", 0.6185, 0.175, 0.9334], ["O", 0.6363, 0.5199, 0.6932], ["Ti", 0.3268, 0.5028, 0.6747], ["O", 0.971, 0.9769, 0.6508], ["Ti", 0.5055, 0.3454, 0.6753], ["O", 0.7396, 0.4945, 0.9085], ["O", 0.0028, 0.4821, 0.9596], ["O", 0.4945, 0.5126, 0.6487], ["O", 0.6563, 0.8521, 0.9602], ["O", 0.1167, 0.9881, 0.9076], ["Ti", 0.8299, 0.1412, 0.8859], ["Ti", 0.6109, 0.1191, 0.8285], ["Ti", 0.7393, 0.7864, 0.8727], ["O", 0.4883, 0.9806, 0.6497], ["O", 0.8579, 0.1585, 0.6481], ["O", 0.5036, 0.0015, 0.9598], ["O", 0.055, 0.4467, 0.8435], ["O", 0.8089, 0.6758, 0.6488], ["O", 0.3756, 0.1683, 0.6505], ["O", 0.5516, 0.4402, 0.8623], ["Ti", 0.3224, 0.3187, 0.77], ["O", 0.4545, 0.6811, 0.8095], ["O", 0.1576, 0.8167, 0.9588], ["Zn", 0.8356, 0.9396, 0.9355], ["O", 0.9592, 0.2472, 0.8076], ["Zn", 0.1572, 0.6593, 0.671], ["Zn", 0.9948, 0.837, 0.6769], ["Zn", 0.4776, 0.9853, 0.8891], ["O", 0.5331, 0.6816, 0.8706], ["O", 0.666, 0.8478, 0.6487], ["O", 0.8281, 0.6281, 0.9604], ["O", 0.2608, 0.1462, 0.8612]]}, "definitions": "The barrier for holes is the channel's valence edge less the insulator's, and that for electrons is the insulator's conduction edge less the channel's. By our own rule, the glass's valence edge passes over one filled level for every 20 anions, which in oxides usually puts it 0.2 to 0.7 eV under the highest, and with nitrogen can put it further. Its conduction edge passes over up to as many empty levels that are spread over fewer than ten atoms.", "notes_on_the_results": {"known_limit": "Against 12 measured cases on GaN and SiC, ten of this method's conduction edges were within about 0.8 eV, as often high as low. MgO's was about 3 eV too low, and that of an oxide of Al and Ti 1.5 eV too high. So a change in the barrier for electrons between insulators was no better than predicting none. "}, "run_times": ["r²SCAN and HSE06 on the channel's crystal (4 atoms): 11 s on 16 vCPUs (Intel Xeon).", "melt, quench and vibrations of the glass with PET-MAD, 6 runs (117 atoms): 964 to 1,126 s each on 4 vCPUs (Intel Xeon).", "r²SCAN relaxation of the glass in the DFT code, 6 runs (117 atoms): 205 to 996 s each on 16 vCPUs (AMD EPYC, Intel Xeon).", "levels of the glass in the DFT code, once with HSE06 and twice with dielectric-dependent PBE0, 6 runs (117 atoms): 366 to 647 s each on 16 vCPUs (AMD EPYC, Intel Xeon).", "melt and quench of the insulator on the channel with PET-MAD, 10 runs (294 atoms): 1,125 to 1,702 s each on 16 vCPUs (AMD EPYC).", "r²SCAN relaxation of the stack in the DFT code, 10 runs (384 atoms): 372 to 814 s each on 16 vCPUs (AMD EPYC, Intel Xeon)."]}